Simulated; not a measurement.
{"formula": "Ca8Mg2Ga", "space_group": "C2/m", "property": "Bader charges", "method": {"name": "r²SCAN, with Bader's analysis of the density", "program": "our DFT code", "known_error": "In our tests on over 100 crystals, our DFT code's and VASP's mean charges of an element differed by 0.01 e in the median, and by about 0.3 e at most, in perchlorates, where our DFT code's match a calculation with all the electrons."}, "notes": ["Sites are numbered by element in the order of the structure's list, and are given only where an element's atoms differ by 0.05 e or more.", "A Bader charge is not an oxidation state: in a salt it's usually smaller, and in an alloy it also counts how the atoms share the space.", "Our own script averages the atoms' charges, and gives any maximum of the density on a bond between two like atoms of a non-metal or metalloid to those atoms.", "Electrons between the atoms, as in an electride, count as an atom's unless the density has a maximum there."], "caution": "The crystal's structure or ground state is in some doubt; see the notes after the results.", "structure": {"cell": {"a": 19.355, "b": 5.62, "c": 7.529, "beta": 109.17}, "sites": [["Ca", "4i", 0.094, 0, 0.4272], ["Ca", "4i", 0.1528, 0, 0.9561], ["Ca", "4i", 0.2964, 0, 0.7108], ["Ca", "4i", 0.4811, 0, 0.2125], ["Mg", "4i", 0.3207, 0, 0.2928], ["Ga", "2a", 0, 0, 0]], "relaxed_in": "r²SCAN", "starting_structure": "a calculated one from the Alexandria database"}, "values": {"mean_charges_e": {"Ca": 1.12, "Mg": -2.88, "Ga": -3.21}, "charges_of_unlike_sites_e": {"Ca1": 1.11, "Ca2": 1.14, "Ca3": 1.09, "Ca4": 1.15}, "mean_basin_volumes_Å3": {"Ca": 21.1, "Mg": 75.0, "Ga": 68.0}}, "ground_state": {"method": "r²SCAN", "program": "our DFT code", "energy_above_hull_meV_per_atom": 46, "magnetic_order": "ferromagnetic", "kind_of_order_is_decided_in_this_method": false}, "notes_on_the_results": {"notes": ["The remaining notes are on the crystal's structure and ground state.", "The magnetic order is undecided, since the lowest states are too close to rank with confidence. DFT often gives a metal weak moments that the real one lacks, so this one's may not be real."]}, "run_times": {"this_property": ["Our DFT code, r²SCAN single point with Bader charges, 2 runs (11 atoms, 243 k-points, spin-polarised): 80 to 89 s each on 16 vCPUs (AMD EPYC)."]}}